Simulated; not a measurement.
{"formula": "C5H5AuClOP", "space_group": "Fdd2", "property": "orbital make-up of the electronic states", "method": {"name": "r²SCAN+rVV10, with Löwdin's projections of the states", "program": "our DFT code", "known_error": "In our tests on 61 crystals, our DFT code and VASP agreed within 0.05 eV on a centre and 1 point on a share nine times in ten, but another choice of orbitals often changes a share by 10 to 60% of itself, and typically moves a centre by 0.1 eV, or by 0.3 for an early metal's d and 0.7 for a metal's p."}, "notes": ["Our DFT code projects the states on free atoms' orbitals, made orthogonal by Löwdin's method, and our own script averages over energy, so counts and shares are approximate.", "A shell's centre is the mean energy of the middle 80% of its filled states, over all its element's atoms, and its marks are the means around their 10% and 90% points. Its count includes its share of the bonds, so a formally empty shell has one too.", "What a shell has below the lowest energy that is counted, as in the 2s bands of N, O and F, is left out, so its count can be short.", "Energies are from the valence-band top, and states are counted down to −12 eV. A shell may have gaps between its marks, so its centre is a mean and needn't be a level. Weight in a distant band can pull a mark far out, and the centre too.", "The shares of the highest filled and the lowest empty state are means over any states that are degenerate with them. Those within 0.3 eV can differ, since a flatter band nearby can outweigh that state.", "The rest of the states lies in shells that aren't named, such as most elements' outer s, or in no orbital, as between the atoms. Most metals' empty p shells aren't projected on, so their neighbours' counts and shares take in part of that weight.", "These states are calculated without spin–orbit coupling, which would split Au 5d.", "The remaining notes are on the crystal's structure and ground state.", "In a crystal of molecules, the gap in r²SCAN+rVV10 was typically 35 to 45% narrower than by G₀W₀ in our tests."], "structure": {"cell": {"a": 24.972, "b": 27.162, "c": 4.058}, "sites": [["Au", "16b", 0.0376, 0.0442, 0], ["H", "16b", 0.0444, 0.218, 0.2662], ["H", "16b", 0.0524, 0.2688, 0.7372], ["H", "16b", 0.0835, 0.1469, 0.5445], ["H", "16b", 0.0933, 0.4295, 0.4295], ["H", "16b", 0.117, 0.3221, 0.9895], ["C", "16b", 0.0179, 0.1916, 0.3828], ["C", "16b", 0.0373, 0.3009, 0.8665], ["C", "16b", 0.0405, 0.1515, 0.5391], ["C", "16b", 0.0631, 0.375, 0.1812], ["C", "16b", 0.0749, 0.3319, 0.0081], ["P", "16b", 0.003, 0.1057, 0.7145], ["O", "16b", 0.1045, 0.3998, 0.3086], ["Cl", "16b", 0.0898, 0.4876, 0.7862]], "relaxed_in": "r²SCAN+rVV10", "starting_structure": "a measured one from the Crystallography Open Database"}, "values": {"filled_shells": {"Au 5d": {"electrons_per_atom": 9.6, "centre_eV": -2.67, "lower_mark_eV": -4.5, "upper_mark_eV": -1.1}, "H 1s": {"electrons_per_atom": 0.6, "centre_eV": -5.98, "lower_mark_eV": -9.9, "upper_mark_eV": -3.0}, "C 2p": {"electrons_per_atom": 2.9, "centre_eV": -4.79, "lower_mark_eV": -9.4, "upper_mark_eV": -0.9}, "P 3p": {"electrons_per_atom": 3.0, "centre_eV": -3.51, "lower_mark_eV": -8.0, "upper_mark_eV": -0.2}, "O 2p": {"electrons_per_atom": 4.6, "centre_eV": -5.12, "lower_mark_eV": -9.7, "upper_mark_eV": -1.3}, "Cl 3p": {"electrons_per_atom": 5.5, "centre_eV": -2.26, "lower_mark_eV": -4.3, "upper_mark_eV": -1.0}}, "shares_within_0.3_eV_of_the_valence_band_top_percent": {"C 2p": 35, "P 3p": 26, "O 2p": 15, "Au 5d": 14, "Cl 3p": 5, "the rest": 5}, "shares_within_0.3_eV_of_the_conduction_band_bottom_percent": {"C 2p": 53, "P 3p": 27, "Au 5d": 3, "O 2p": 2, "Cl 3p": 2, "the rest": 13}, "shares_of_the_highest_filled_state_percent": {"C 2p": 27, "P 3p": 23, "Au 5d": 22, "O 2p": 10, "Cl 3p": 9, "the rest": 9}, "shares_of_the_lowest_empty_state_percent": {"C 2p": 50, "P 3p": 21, "O 2p": 4, "Au 5d": 3, "Cl 3p": 3, "H 1s": 1, "the rest": 19}}, "ground_state": {"method": "r²SCAN+rVV10", "program": "our DFT code", "energy_above_hull_meV_per_atom": 246, "magnetic_order": "none"}, "run_times": {"this_property": ["Our DFT code, r²SCAN+rVV10 single point with density of states (56 atoms, 7×7×7 k-mesh, 14×14×14 k-mesh for the density of states): 14 min on 16 vCPUs (AMD EPYC)."]}}